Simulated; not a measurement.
{"formula": "UNiSb2", "space_group": "P4/nmm", "property": "relaxed structure and formation energy", "method": {"name": "r²SCAN", "program": "dft", "known_error": "On compounds of Pa to Cm in our tests, with or without rVV10, it missed over 50 measured formation enthalpies by 0.07 to 0.08 eV per atom and 147 volumes by 2.2% on average."}, "notes": ["A learned potential took the relaxation's first steps, and DFT finished it. No distortion of lower symmetry was looked for, except any that an order of spins or orbitals brings, so the crystal may be unstable against one.", "The values with spin–orbit coupling rest on a further run, with no atom moved and the spins started along c. All the others leave it out. With Pa to Cm we haven't tested the coupling's effect on the formation energy, which can differ much between functionals.", "The hull is built from a list of measured and predicted phases of these elements, in the same method. Most of those were relaxed by a learned potential and then loosely by DFT, which in a few left the potential's cell as it was.", "In our tests the cohesive energies of 22 transition metals missed by 0.4 eV per atom on average, and a compound carries its elements' errors in proportion.", "In our tests the cohesive energies of Th to Cm missed by up to 1 eV per atom.", "The states at the Fermi level are averaged over about 0.1 eV.", "A label such as Sb1 counts that element's sites, in the structure's order.", "A partly filled 5f shell has several states in r²SCAN, and a calculation can end in one that is up to 0.1 eV per atom above the lowest, with another gap and another ranking of the magnetic orders. In our tests, r²SCAN's volumes for metals with moments on uranium ran from 4% too small to 7% too large.", "The moments on uranium are the spins alone, without the orbital moment, which opposes the spin and is usually as large or larger. The real moments on uranium, and their order, may be quite different, and in many such metals they vanish.", "Uranium has no stable isotope, so this crystal is radioactive.", "DFT can miss strong correlation in the 5f bands of uranium, so the real states at the Fermi level may be quite different.", "r²SCAN can give a metal moments that are too large, or that the real one lacks, and can choose the wrong order."], "structure": {"origin_choice": 2, "cell": {"a": 4.384, "c": 9.305}, "sites": [["U", "2c", 0.25, 0.25, 0.2348], ["Ni", "2a", 0.75, 0.25, 0], ["Sb", "2b", 0.75, 0.25, 0.5], ["Sb", "2c", 0.25, 0.25, 0.8556]], "relaxed_in": "r²SCAN", "before_relaxation": {"source": "a calculated one from the Materials Project", "space_group": "P4/nmm", "origin_choice": 2, "cell": {"a": 4.387, "c": 9.294}, "sites": [["U", "2c", 0.25, 0.25, 0.2328], ["Ni", "2a", 0.75, 0.25, 0], ["Sb", "2b", 0.75, 0.25, 0.5], ["Sb", "2c", 0.25, 0.25, 0.8562]]}}, "values": {"formation_energy_eV_per_atom": -0.536, "energy_above_hull_meV_per_atom": 30, "cohesive_energy_eV_per_atom": 4.34, "band_gap_eV": 0.0, "states_at_fermi_level_per_eV_per_atom": 0.66, "unenhanced_sommerfeld_coefficient_mJ_per_K2_per_mol_of_atoms": 1.56, "density_g_per_cm3": 10.03, "volume_Å3_per_atom": 22.35, "magnetic_order": "antiferromagnetic", "kind_of_order_is_decided_in_this_method": true, "net_moment_μB_per_formula_unit": 0.0, "formation_energy_with_spin_orbit_eV_per_atom": -0.531, "band_gap_with_spin_orbit_eV": 0.0, "states_at_fermi_level_with_spin_orbit_per_eV_per_atom": 0.71, "dimensions_of_bonding": 3, "is_polar": false, "nearest_neighbours_Å": {"Ni–Sb": 2.57, "U–Ni": 3.09, "Sb–Sb": 3.1}, "neighbours": {"U": "4 Ni at 3.09 Å and 8 Sb (4 at 3.21 and 4 at 3.30 Å) [1 more Sb at 3.53 Å]", "Ni": "4 Sb at 2.57 Å, 4 U at 3.09 Å and 4 Ni at 3.10 Å", "Sb1": "4 Sb at 3.10 Å and 4 U at 3.30 Å", "Sb2": "4 Ni at 2.57 Å and 4 U at 3.21 Å [1 more U at 3.53 Å]"}, "lowest_mixture_of_other_formulas": [{"formula": "U2NiSb4", "space_group": "P-4m2", "share_of_atoms": 0.5, "formation_energy_eV_per_atom": -0.597, "structure_is_from": "the Materials Project"}, {"formula": "U3Ni3Sb4", "space_group": "I-43d", "share_of_atoms": 0.357, "formation_energy_eV_per_atom": -0.646, "structure_is_from": "the Materials Project"}, {"formula": "NiSb", "space_group": "P6_3/mmc", "share_of_atoms": 0.143, "formation_energy_eV_per_atom": -0.255, "structure_is_from": "the Materials Project"}], "energy_above_that_mixture_meV_per_atom": 30}, "measured": ["The measured magnetic order of its U atoms is antiferromagnetic (quoted by Werwiński and Szajek, arXiv:2503.14166, 2025).", "A real order can be non-collinear, or repeat over a longer distance than any of the few arrangements that are calculated."], "notes_on_the_results": {"notes": ["The formation energy is relative to α-U, ferromagnetic fcc Ni and rhombohedral Sb.", "Learned potentials relaxed some other structures of this formula and put them higher, and DFT didn't calculate them. The nearest is in space group Pmm2, and is estimated to lie about 60 meV per atom higher.", "The relaxed crystal is itself among the listed phases, one from the Materials Project, and the Materials Project or the COD lists a sample in its space group."]}, "run_times": {"relaxation_and_ground_state": ["r²SCAN single point, 9 runs (8 atoms): from 24 s (294 k-points, light settings) to 3.6 min (486 k-points, spin-polarised) on 4 vCPUs (AMD EPYC), summing to 12 min.", "r²SCAN single point, 4 runs (16 atoms, spin-polarised, light settings): from 45 s (150 k-points) to 83 s (192 k-points) on 16 vCPUs (AMD EPYC), summing to 3.9 min.", "r²SCAN relaxation, 3 runs (8 atoms, spin-polarised): from 54 s (216 k-points, 6 steps) to 85 s (486 k-points, 4 steps) on 16 vCPUs (AMD EPYC), summing to 3.4 min.", "r²SCAN single point with band energies (8 atoms, 486 k-points, bands at 126 k-points, spin-polarised): 76 s on 16 vCPUs (AMD EPYC).", "r²SCAN single point with density of states (8 atoms, 128 k-points, 1,024-point k-mesh for the density of states, spin-polarised): 49 s on 16 vCPUs (AMD EPYC).", "r²SCAN+SOC single point with density of states (8 atoms, 128 k-points, 1,024-point k-mesh for the density of states): 2.8 min on 16 vCPUs (AMD EPYC).", "Together these used 4.0 vCPU-hours."]}}